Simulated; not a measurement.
{"formula": "Lu3Tl5", "space_group": "Cmcm", "property": "electric field gradients and quadrupole couplings", "method": {"name": "r²SCAN", "program": "dft", "known_error": "In our tests on 74 crystals, 83 quadrupole couplings of various elements lay typically 10% from the measured ones, and within 25% four times in five, though small ones can be far off."}, "notes": ["The gradients are for atoms at rest. Vzz is the tensor's principal value of largest size. A coupling is the size of eQVzz/h, for the isotope's tabulated quadrupole moment Q (Stone, IAEA, INDC(NDS)-0833, 2021). A site's number counts its element's sites in the structure's order.", "Spin–orbit coupling is left out, which can move the gradients at and beside Lu and Tl. In our tests it moved some heavy elements' by next to nothing, and Bi's in Bi₂Se₃ by over half.", "We haven't compared a gradient at Tl1, Tl2 and Tl3 with measurement, so the known error doesn't cover it."], "caution": "Some of these results are doubtful; see the notes after them.", "structure": {"cell": {"a": 9.881, "b": 7.959, "c": 10.384}, "sites": [["Lu", "4c", 0, 0.1025, 0.25], ["Lu", "8e", 0.2904, 0, 0], ["Tl", "4c", 0, 0.4979, 0.25], ["Tl", "8f", 0, 0.2021, 0.534], ["Tl", "8g", 0.224, 0.7873, 0.25]], "relaxed_in": "r²SCAN", "starting_structure": "a calculated one from the Materials Project"}, "values": {"sites": {"Lu1": {"Vzz_1e21_V_per_m2": -3.37, "asymmetry": 0.92, "Vzz_axis": "along a", "isotope": "175Lu", "quadrupole_coupling_size_MHz": 285, "highest_NQR_line_MHz": 55.4}, "Lu2": {"Vzz_1e21_V_per_m2": -4.02, "asymmetry": 0.84, "Vzz_axis": "along a", "isotope": "175Lu", "quadrupole_coupling_size_MHz": 339, "highest_NQR_line_MHz": 67.2}, "Tl1": {"Vzz_1e21_V_per_m2": -18.5, "asymmetry": 0.08}, "Tl2": {"Vzz_1e21_V_per_m2": 13.7, "asymmetry": 0.03}, "Tl3": {"Vzz_1e21_V_per_m2": 24.0, "asymmetry": 0.08}}}, "ground_state": {"method": "r²SCAN", "program": "dft", "energy_above_hull_meV_per_atom": 13, "magnetic_order": "none"}, "notes_on_the_results": {"notes": ["At Tl1, Tl2 and Tl3, a coarser mesh of k-points may change the gradient by up to a quarter, or by 0.04 × 10²¹ V/m² where it is small.", "Where the asymmetry is near 1, Vzz's sign and axis say little.", "The remaining notes are on the crystal's structure and ground state.", "Another structure of this formula, one built by analogy with a form of Lu₃Ga₅, in space group Pnma, lies 6 meV per atom below the crystal."]}, "run_times": {"this_property": ["r²SCAN single point with electric field gradients, 2 runs (16 atoms): 19 s (240 k-points) and 46 s (500 k-points) on 16 vCPUs (AMD EPYC)."]}}